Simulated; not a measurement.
{"formula": "K2ZrWN4", "space_group": "I-4", "property": "refractive index and optical absorption", "method": {"name": "r²SCAN by independent particles, moved to HSE06's gap, without excitons, local fields, phonons or spin–orbit coupling", "program": "dft", "known_error": "In our tests on 54 crystals with direct gaps over 1.2 eV, it missed the refractive index measured below the gap by 3% on average, while Abbe numbers were about a quarter too high, and absorption near the edge was often only half the measured."}, "notes": ["If p, d or f levels of W form a band edge, spin–orbit coupling mixes them, which can shrink the spread between polarisations.", "The onsets share the error of HSE06's gap. In our tests on 150 semiconductors to which it gave 1 to 4 eV, HSE06 missed the measured gap by 0.3 eV on average, and was up to about 1 eV too narrow in ionic ones.", "The remaining notes are on the crystal's structure and ground state.", "The gap in r²SCAN is typically 20 to 30% too narrow, by our tests."], "structure": {"cell": {"a": 5.867, "c": 8.661}, "sites": [["K", "2a", 0, 0, 0], ["K", "2c", 0, 0.5, 0.25], ["Zr", "2b", 0, 0, 0.5], ["W", "2d", 0, 0.5, 0.75], ["N", "8g", 0.1212, 0.2665, 0.6296]], "relaxed_in": "r²SCAN", "starting_structure": "a calculated one from the Open Quantum Materials Database"}, "values": {"refractive_index_at_long_wavelengths": 2.26, "electronic_permittivity": 5.1, "refractive_index_at_589_nm": 2.39, "refractive_index_at_589_nm_by_polarisation": {"across c": 2.39, "along c": 2.4}, "birefringence_at_long_wavelengths": 0.01, "birefringence_at_589_nm": 0.017, "abbe_number": 12, "onset_of_direct_absorption_at_1_per_μm_eV": 3.56, "onset_above_band_gap_eV": 0.05, "onset_of_direct_absorption_at_10_per_μm_eV": 3.76, "direct_absorption_at_589_nm_per_μm": 0, "efficiency_of_an_ideal_solar_cell_0.5_μm_thick_by_direct_absorption_percent": 1.0}, "ground_state": {"method": "r²SCAN", "program": "dft", "energy_above_hull_meV_per_atom": 0, "magnetic_order": "none"}, "notes_on_the_results": {"notes": ["Every transition is moved up by 0.64 eV, which makes the least direct gap 3.55 eV, as in HSE06. The band gap in HSE06 is 3.51 eV, and without phonons nothing is absorbed between the two.", "The transition across r²SCAN's least direct gap, at Γ, is allowed: its Kane energy 2|p|²/m is 1.44 eV, as a mean over polarisations (2.2 across c and 0.00 along c). That is summed over the 2 transitions within about 0.03 eV of the lowest.", "Some polarisation reaches 1 per μm at 3.55 eV, and at 3.69 eV all of them do, a spread of 0.15 eV. By axis, it is first reached at 3.55 eV across c and 3.69 eV along c.", "Up to 11 eV, the mean ε₂, smoothed by 0.1 eV, has peaks of 9.5 at 4.3 eV and 5.6 at 7.6 eV."]}, "run_times": {"this_property": ["HSE06 single point with band energies (8 atoms, 4×4×4 k-mesh, bands at 1 k-point): 13 s on 16 vCPUs (AMD EPYC).", "r²SCAN single point with independent-particle optics (8 atoms, 5×5×5 k-mesh, 72 bands, k·p interpolation between the k-points): 29 s on 4 vCPUs (AMD EPYC).", "r²SCAN single point with independent-particle optics (8 atoms, 5×5×5 k-mesh, 1 k-point for the optics, 25 empty bands): 11 s on 4 vCPUs (AMD EPYC).", "Together these used 6.1 vCPU-minutes."]}}